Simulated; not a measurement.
{"formula": "PF5", "space_group": "I4/m", "property": "band gap", "method": {"name": "HSE06, without phonons or spin–orbit coupling, but for the values that name the coupling", "program": "our DFT code"}, "notes": ["HSE06's band edges were sought on its k-mesh, at points where the ground state's bands lie at or near their edges, and where its own levels pointed to a narrower gap. So a place that symmetry doesn't fix is usually taken from those bands, and is only rough.", "Coordinates of k are in the reciprocal axes of the conventional cell."], "structure": {"cell": {"a": 6.125, "c": 3.584}, "sites": [["P", "2a", 0, 0, 0], ["F", "2b", 0, 0, 0.5], ["F", "8h", 0.0617, 0.2473, 0]], "relaxed_in": "r²SCAN+rVV10", "starting_structure": "a guess, made by putting other elements into another crystal's structure, and relaxing or resizing it with learned potentials"}, "values": {"band_gap_eV": 8.98, "gap_type": "indirect", "valence_top_at": "near k = (0.71, 0.25, 0.03)", "conduction_bottom_at": "Γ", "least_direct_gap_eV": 9.12, "least_direct_gap_at": "Γ", "band_gap_with_spin_orbit_eV": 8.98}, "ground_state": {"method": "r²SCAN+rVV10", "program": "our DFT code", "energy_above_hull_meV_per_atom": 131, "band_gap_eV": 7.37, "magnetic_order": "none"}, "repeats": [{"of": "relaxation and ground state", "report": ["VASP relaxed PF₅ again in r²SCAN+rVV10, from our DFT code's structure but with its own starting spins, with VASP's own PAW files and energies of the elements. Our DFT code's values are in brackets.", "It has space group I4/m, with a = 6.117 Å (6.125 Å), c = 3.583 Å (3.584 Å), and no atom shifted by more than 0.003 Å within the cell.", "Formation energy: −2.699 eV per atom (−2.696).", "Volume: 11.17 Å³ per atom (11.20).", "Gap in HSE06: 8.95 eV (8.98).", "Gap in r²SCAN+rVV10: 7.32 eV (7.37).", "For the gap, VASP ran HSE06 on a coarse k-mesh. Its gap is corrected by the change in our DFT code's from that mesh to the ground state's, which is under 0.01 eV."], "run_times": {"this_calculation": ["The learned potential PET-OMat, finite-difference Hessian to precondition DFT's relaxation, 2 runs (6 atoms): 9 s each on 4 vCPUs (AMD EPYC).", "Our DFT code, HSE06 single point with band energies (6 atoms, 45 k-points, bands at 2 k-points): 5 s on 16 vCPUs (AMD EPYC)."]}}, {"of": "a study of the band edges with spin–orbit coupling", "report": ["VASP calculated the crystal again in r²SCAN with spin–orbit coupling, self-consistently and with no atom moved. VASP's levels were taken at the k-points of our DFT code's edges. The bands without the coupling are our DFT code's.", "Band gap with the coupling: 7.34 eV, indirect, from a point near k = (0.71, 0.26, 0.02) to Γ. Here k is in the reciprocal axes of the conventional cell.", "Without the coupling, neither edge is a threefold level that lies clear of the other bands, so no split-off energy is given.", "The crystal has an inversion, which with time reversal keeps every level twofold, so no band's spins are split."]}], "notes_on_the_results": {"notes": ["Spin–orbit coupling doesn't change the gap in r²SCAN on this structure, and so is taken not to change HSE06's.", "The remaining notes are on the crystal's structure and ground state.", "The crystal lies 131 meV per atom above another structure of this formula, one from the Materials Project in space group P6_3/mmc, made of separate PF₅ molecules."], "on_the_method": {"known_error": "In our tests on 19 halides to which it gave over 6 eV, HSE06 was 2 eV narrower than the measured gap on average."}}, "run_times": {"this_property": ["Our DFT code, HSE06 single point with band energies (6 atoms, 81 k-points, bands at 5 k-points): 7 s on 16 vCPUs (AMD EPYC).", "Our DFT code, r²SCAN single point, 2 runs (6 atoms): 5 s (160 k-points) and 6 s (648 k-points) on 4 vCPUs (AMD EPYC).", "Our DFT code, r²SCAN single point with band energies, 2 runs (6 atoms, 160 k-points): 5 s (bands at 16 k-points) and 7 s (bands at 113 k-points) on 4 vCPUs (AMD EPYC).", "Our DFT code, r²SCAN+SOC single point with band energies (6 atoms, 160 k-points, with a search for the band edges over many further k-points): 6 s on 16 vCPUs (AMD EPYC).", "Together these used 5.0 vCPU-minutes.", "Of these, the runs added for a study of the band edges with spin–orbit coupling (methods run: r²SCAN, r²SCAN+SOC) used 3.1 vCPU-minutes.", "A calculation may also rest on runs that weren't added for it."]}}